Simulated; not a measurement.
{"material": "amorphous Zr₃₆Si₃₅Hf₂₃Ti₆ oxide", "nominal_atomic_percent": {"Hf": 7.67, "O": 66.67, "Si": 11.67, "Ti": 2.0, "Zr": 12.0}, "how_its_cells_were_made": "The learned potential PET-MAD-S 1.6 cooled 6 melts of about 100 atoms (starting temperature 3900 to 4300 K) at 85 to 95 K/ps, with its pressure corrected to DFT's, to 45% of their starting temperature, and then to 300 K in a few ps. VASP, in r²SCAN+rVV10 without spin, then relaxed each glass's atoms and volume at 0 K. Springs kept the hot anions from pairing. So fast a quench leaves more disorder than a real glass has, and the composition may really crystallise or unmix.", "cell": "Number 3 of 6. One cell's values scatter about the glass's.", "atoms_in_the_cell": {"Hf": 7, "O": 64, "Si": 11, "Ti": 2, "Zr": 12}, "structure": {"method": "A learned potential's quench, last relaxed in r²SCAN+rVV10 by our DFT code.", "cubic_cell_side_angstrom": 10.712, "positions_angstrom": {"Hf": [[1.32, 2.01, 8.16], [10.3, 4.69, 3.95], [1.46, 2.42, 4.8], [1.07, 2.62, 0.92], [7.61, 9.68, 6.9], [2.66, 5.34, 2.98], [0.53, 10.11, 5.0]], "O": [[6.93, 2.92, 1.51], [8.73, 0.51, 7.97], [3.0, 5.86, 10.12], [5.5, 1.97, 8.87], [2.51, 1.13, 1.07], [6.22, 6.91, 3.99], [10.11, 2.72, 7.98], [6.75, 4.47, 3.72], [1.16, 5.83, 4.4], [5.29, 1.34, 3.57], [10.37, 1.27, 4.12], [6.65, 9.58, 4.01], [7.96, 2.25, 3.93], [10.37, 3.35, 10.53], [10.18, 1.37, 1.46], [5.53, 9.21, 6.38], [9.27, 10.33, 5.68], [8.11, 7.96, 6.05], [3.48, 6.89, 4.54], [4.43, 2.89, 0.4], [10.36, 3.43, 5.4], [0.9, 6.87, 7.58], [5.04, 3.66, 6.4], [4.77, 4.53, 9.45], [2.5, 4.17, 1.17], [4.52, 0.98, 6.52], [10.41, 5.88, 9.66], [4.02, 9.35, 3.23], [3.5, 7.88, 7.68], [3.11, 3.86, 4.54], [9.87, 8.41, 8.75], [2.28, 9.25, 5.85], [4.56, 5.4, 2.45], [6.9, 6.01, 1.56], [0.19, 9.86, 3.02], [6.0, 6.16, 7.09], [1.96, 6.74, 1.76], [7.03, 0.81, 5.97], [2.45, 3.08, 9.62], [8.36, 10.67, 2.74], [7.56, 3.12, 6.62], [8.76, 5.37, 7.45], [7.29, 9.05, 8.82], [8.98, 5.97, 4.81], [8.36, 7.47, 10.64], [3.2, 5.46, 6.83], [2.27, 0.8, 4.08], [1.04, 3.49, 3.0], [7.47, 5.05, 10.0], [0.69, 1.08, 6.37], [3.66, 8.24, 0.42], [2.38, 2.99, 6.67], [10.7, 8.08, 5.19], [8.89, 10.1, 10.61], [6.78, 8.82, 1.52], [0.65, 1.11, 9.82], [8.0, 2.62, 9.62], [9.06, 4.19, 2.49], [5.81, 7.06, 10.02], [8.74, 8.1, 3.38], [4.89, 0.16, 0.88], [4.73, 10.08, 9.14], [2.69, 0.56, 8.42], [1.33, 7.88, 10.06]], "Si": [[7.14, 6.45, 0.04], [7.69, 3.43, 2.81], [0.27, 7.22, 9.01], [6.05, 5.73, 2.91], [7.67, 9.15, 2.8], [9.98, 0.44, 2.74], [2.44, 7.18, 0.29], [3.42, 4.18, 10.46], [8.63, 8.79, 9.73], [3.5, 4.05, 6.11], [9.16, 7.6, 4.88]], "Ti": [[6.85, 0.78, 4.1], [5.79, 2.07, 7.03]], "Zr": [[5.39, 9.05, 0.02], [9.41, 1.19, 9.87], [3.72, 0.44, 2.64], [6.31, 3.32, 10.35], [9.19, 1.72, 6.28], [9.29, 4.35, 9.11], [7.41, 5.14, 6.16], [3.85, 1.12, 10.09], [3.76, 9.9, 7.33], [1.92, 7.15, 5.95], [4.53, 6.31, 8.33], [4.92, 8.28, 4.62]]}}, "density": {"method": "The volume that VASP's r²SCAN+rVV10 gave after the learned potential's quench.", "known_error": "It was 4% from the measured density (root mean square) in 45 oxide glasses and dense films.", "g_per_cm3": 5.1}, "thermal_conductivity": {"method": "Calculated by the harmonic theory of Allen and Feldman, in r²SCAN+rVV10 without spin, by our plane-wave PAW DFT code. That relaxed the cell's atoms again at its volume, to 0.003 eV/Å, and found its force constants by perturbation theory, at 500 eV and Γ. They were interpolated to 4×4×4 wavevectors, with the long-ranged forces of the Born charges. A mode's diffusivity sums its couplings to the others by the heat flux, and we gave that sum's delta function a Gaussian's standard deviation of 1.3 meV, which is four spacings of the lower half of the modes. The modes have Bose–Einstein statistics, and the structure is frozen at every temperature. Anharmonicity, the long free paths of sound waves, any electrons' heat and a film's interfaces are left out.", "known_error": "It usually reads low, and it failed its check on films. For about 55 bulk oxide glasses at room temperature, it gave a median 0.8 of the measured value, and 0.65 to 1.1 for eight in ten. About a quarter of those were measured as diffusivities, which we multiplied by our own heat capacities. For 19 oxide and nitride films the median was 0.8 too, but that range was 0.5 to 1.6, and it predicted the changes between one laboratory's films no better than assuming none. In–Zn and In–Ga–Zn oxides read 0.45 to 0.75, and no oxide of Hf or Zr could be checked. Other temperatures are nearly unchecked, and the cold values can be much lower still, as Si₃N₄'s was at 100 K.", "at_300_k_w_per_m_k": 0.784, "along_x_y_and_z_at_300_k_w_per_m_k": [0.828, 0.816, 0.708], "by_temperature_w_per_m_k": {"100 K": 0.38, "150 K": 0.533, "200 K": 0.644, "250 K": 0.725, "300 K": 0.784, "400 K": 0.861, "500 K": 0.906, "600 K": 0.934}}, "dielectric_response": {"method": "Perturbation theory in r²SCAN+rVV10 by our DFT code, on a shifted 2×2×2 mesh, with the ions' part from the harmonic modes at Γ. One soft mode can dominate that part in a cell.", "known_error": "These weren't themselves checked against measurements. In 356 oxide cells both constants were a median 2% above those of a method in VASP, whose static constant erred by about 25% against measured oxides. That one was 1.6 to 1.8 times too high for five of nine films with much La or Zr, and only 0.4 to 0.6 of the four highest measured constants, those of Nb₂O₅, SrTa₂O₆, LaLuO₃ and a bismuth borate.", "electronic_dielectric_constant": 3.69, "static_dielectric_constant": 14.3, "mean_born_charges_e": {"Hf": 4.78, "O": -2.21, "Si": 3.63, "Ti": 4.08, "Zr": 4.98}}, "run_times": ["r²SCAN+rVV10 relaxation, perturbation theory with a field and Allen–Feldman sums in our DFT code (96 atoms): 571 s on 16 vCPUs (AMD EPYC)."]}